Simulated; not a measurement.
{"step": "Co(acac)2* → Co(CH3C(O)CHC(CH2)O)(acac)* + H*", "abbreviations": {"acac": "acetylacetonate, C5H7O2"}, "face": "CoSi₂(111)", "about": "Part of a network of reactions for the thermal atomic layer deposition of CoSi2 on itself. The slab was cut from the crystal at rev-vdW-DF2's lattice (a = 5.349 Å), and is 10.7 Å thick, with its lowest 50% of atoms held and Si outermost. In rev-vdW-DF2 it had the lowest surface energy of 18 endings of 9 low-index faces that aren't polar, each in its smallest cell, at chemical potentials midway between those of the film's equilibria with its two neighbouring solids. In rev-vdW-DF2's tests of this slab with Cl, CO and an adatom, a finer k-mesh than the energies' moved an energy of adsorption by up to 0.02 eV (1.6%), a wider cell (where the site was the same) by 0.01 eV (1.2%), and more held layers by 0.09 eV (7.5%), where the percentages are of those energies' mean size.", "method": "Plane-wave PAW DFT in our DFT code. rev-vdW-DF2 made the structures and vibrations, from starts that learned potentials proposed, and r²SCAN+rVV10, optB88-vdW and RPBE are single points on those structures. optB88-vdW is close kin to rev-vdW-DF2, so their agreement shows little, and RPBE has no dispersion, so it binds large fragments too weakly. A star marks what is adsorbed. Each fragment is alone in its cell on a clean face, where a film that grows is crowded and rough. Energies are electronic, with no zero-point energy unless they say so. The slab is Co48Si96, with its lowest 72 atoms held, in a cell of 1.49 nm² by 27.5 Å, with a dipole correction. Its k-mesh is 2×2 shifted for structures and 3×3 shifted for energies, which are extrapolated from a Gaussian smearing of 0.2 eV. Each energy had a search for lower electronic states. rev-vdW-DF2's also tested for a magnet, and the other methods have spin only where it found one. Wavenumbers are with the slab held still, so by the reduced mass the stretch of a bond to one of its atoms is too low, by up to about half where that atom is much the lighter. Reactants and products are each at their lowest found, and apart, from runs that aren't among those timed here. For a metal complex that any cycle doses, a whole silane, H2, O2, O3 and N2O, that is only among the forms in which it lands from the gas. Free molecules and solids were relaxed in rev-vdW-DF2 too, in cells and meshes of their own, and each method has one cutoff for them and the slab. Atoms count as bonded within 1.22 times the sum of their covalent radii plus 0.1 Å, and hollows of different stacking aren't told apart.", "search": "The learned potential PET-MAD began 18 scans and 40 guesses with the bonds half made, and refined the lowest, which it also tried at 24 other places. Another learned potential climbed from 32 copies of the lowest tops. DFT tried 2 of the lowest paths, and a lower one may exist. Moves between sites and conformers are taken to be faster than the step. One calculator jumped between all these structures, which is the likely cause of any warning on its trajectory's energy.", "known_errors": ["Against 15 barriers of small molecules on Ru, Rh, Ir and NiAl, derived from measurements (three are those of functionals that match molecular beams, one of them RPBE), the mean absolute error was 0.41 eV (46% of the mean size) in rev-vdW-DF2, 0.50 (55%) in r²SCAN+rVV10, 0.35 (39%) in optB88-vdW and 0.16 (18%) in RPBE. On average rev-vdW-DF2 put the 7 from the gas 0.56 eV (77%) too low, the 5 splittings on the surface 0.29 eV (31%) too low and the 3 recombinations 0.28 eV (22%) too high. In rev-vdW-DF2, 29 differences between them of over 0.2 eV (0.87 on average) were 58% off, and 86% had the right sign. So rev-vdW-DF2 missed our pass mark (0.2 eV and 25%, with differences under 50% off and 85% right in sign). RPBE met it. Trends between faces are barely tested. No measured case had a halogen, a precursor or a large ligand, or was on Mo or a silicide.", "In all 26 whole reactions that were checked against tabulated enthalpies (of metal halides, carbonyls and RuO₄), all four methods put the way from the gaseous precursor to the film too far uphill, by a mean 1.6 to 1.9 eV a molecule (47% to 57% of the mean size). Their spread doesn't show this error, and how it's shared among the steps is unknown.", "A random 162 steps were searched again on PET-MAD alone, about three times as hard and from another seed. In rev-vdW-DF2 its top was over 0.1 eV lower (about 14% of a typical barrier) in 24, and that much higher in 11. Only 10 of the lower ones were converged saddles that lead to the products, and those were at most 0.5 eV lower.", "As a test of the program alone, VASP made r²SCAN+rVV10 single points on the same structures for 1099 steps of smaller fragments without spin. Its barriers differed from our DFT code's by a mean 0.004 eV (0.6% of their mean size), and by at most 0.03."], "outcome": "The top is a saddle that was converged on DFT's forces, with a negative curvature along its mode. DFT relaxations from its two sides gave the structures before and after it. Those could stop at 0.05 eV/Å, so either may be a shelf and no true minimum.", "top_above_the_reactants_eV": {"rev-vdW-DF2": 0.48, "r²SCAN+rVV10": 0.68, "optB88-vdW": 0.41, "RPBE": 0.36, "range": "0.32 eV, 66% of their mean size (0.27 eV without RPBE)"}, "top_above_the_free_molecule_eV": {"rev-vdW-DF2": -1.5, "r²SCAN+rVV10": -1.49, "optB88-vdW": -1.58, "RPBE": 1.04, "range": "2.62 eV, 187% of their mean size (0.09 eV without RPBE)", "signs": "differ, but only by RPBE's"}, "reaction_energy_eV": {"rev-vdW-DF2": -0.42, "r²SCAN+rVV10": -0.21, "optB88-vdW": -0.38, "RPBE": -0.55, "range": "0.34 eV, 87% of their mean size (0.21 eV without RPBE)", "signs": "agree"}, "rates": {"about": "By transition-state theory, at kT/h over the highest in free energy of the top and the two sides, with no tunnelling, diffusion or count of equivalent paths. Where two fragments meet, a constant is per site, and is to be multiplied by both coverages. The adsorbate's atoms vibrate harmonically on a rigid slab, with imaginary modes and those under 50 cm⁻¹ raised to that, which understates the entropy of what is loosely bound.", "°C": [200, 300, 400], "forward": {"rev-vdW-DF2_zero_point_change_to_the_top_eV": -0.16, "rev-vdW-DF2_prefactor_over_the_top_at_300_°C_per_s": "7.1e+13", "log10_rate_constant_per_s": {"rev-vdW-DF2": [10.3, 11.0, 11.5], "r²SCAN+rVV10": [8.2, 9.3, 10.0], "optB88-vdW": [11.0, 11.6, 12.0], "RPBE": [11.6, 12.1, 12.4], "range": [3.4, 2.8, 2.4], "range_without_RPBE": [2.8, 2.3, 2.0]}}, "backward": {"rev-vdW-DF2_zero_point_change_to_the_top_eV": -0.02, "rev-vdW-DF2_prefactor_over_the_top_at_300_°C_per_s": "4.2e+12", "log10_rate_constant_per_s": {"rev-vdW-DF2": [3.2, 4.9, 6.1], "r²SCAN+rVV10": [3.4, 5.0, 6.1], "optB88-vdW": [4.4, 5.8, 6.9], "RPBE": [3.2, 4.8, 6.0], "range": [1.2, 1.0, 0.9], "range_without_RPBE": [1.2, 0.9, 0.8]}}, "from_the_gas": {"about": "Of an ideal gas that is trapped at every collision, and then either leaves or takes this step, on 15 sites a nm².", "collisions_per_site_and_s_at_10_Pa": [5000.0, 4600.0, 4200.0], "log10_chance_per_collision": {"rev-vdW-DF2": [0.0, 0.0, 0.0], "r²SCAN+rVV10": [0.0, 0.0, 0.0], "optB88-vdW": [0.0, 0.0, 0.0], "RPBE": [-16.9, -15.1, -13.8], "range": [16.9, 15.1, 13.8], "range_without_RPBE": [0.0, 0.0, 0.0]}}}, "in_rev-vdW-DF2": {"apart": {"Co(acac)2*": "Co to 1 Si; C to 1 Si (×2); O to 1 Co and 1 Si", "Co(CH3C(O)CHC(CH2)O)(acac)*": "Co to 3 Co and 4 Si; C to 1 Si; O to 1 Co and 1 Si; O to 1 Si (×2)", "H*": "H to 1 Co and 1 Si"}, "along_the_path": {"before": {"eV_against_the_top_on_the_structures_mesh": -0.3, "parting_C2–H3_Å": 1.12, "bonded": "Co to 1 Co and 1 Si; O to 1 Si (×2)"}, "top": {"eV_against_the_top_on_the_structures_mesh": 0.0, "parting_C2–H3_Å": 1.48, "bonded": "Co to 1 Co and 1 Si; H to 1 Co; O to 1 Si (×2)"}, "after": {"eV_against_the_top_on_the_structures_mesh": -0.49, "parting_C2–H3_Å": 2.81, "bonded": "Co to 1 Co and 1 Si; H to 1 Co and 1 Si; O to 1 Si (×2)"}}, "at_the_top": {"bonds_to_the_slab_Å": {"Co1–Si(s)": [2.45], "Co1–Co(s)": [2.76], "H3–Co(s)": [1.78], "O7–Si(s)": [1.82], "O15–Si(s)": [1.82]}, "own_bonds_Å": {"C2–C6": 1.39, "Co1–O7": 1.99, "C6–O7": 1.37, "C6–C8": 1.43, "C8–C10": 1.37, "C10–C11": 1.48, "Co1–O15": 1.98, "C10–O15": 1.38, "C16–C20": 1.5, "Co1–O21": 1.83, "C20–O21": 1.29, "C20–C22": 1.4, "C22–C24": 1.4, "C24–C25": 1.5, "Co1–O29": 1.83, "C24–O29": 1.29}, "bader_charge_e": -1.04, "bader_charges_e": {"Co1": 0.9, "C2": -0.06, "C6": 0.51, "O7": -1.27, "C8": -0.01, "C10": 0.49, "C11": 0.03, "O15": -1.28, "C16": 0.02, "C20": 0.7, "O21": -1.07, "C22": -0.04, "C24": 0.71, "C25": 0.01, "O29": -1.07}, "work_function_eV": {"clean": 5.15, "with_it": 3.94}, "d_band_centre_of_the_bonded_atoms_when_clean_eV": -1.25, "largest_move_of_a_slab_atom_Å": 0.11, "wavenumbers_cm-1": "927i 43 57 69 75 78 90 92 95 116 137 160 172 190 201 203 219 239 263 266 281 314 327 355 366 426 438 460 475 476 521 559 573 606 630 656 664 688 779 792 815 889 913 934 938 967 988 995 1002 1003 1007 1015 1017 1096 1141 1171 1263 1275 1282 1337 1340 1347 1366 1367 1400 1403 1413 1418 1422 1428 1499 1504 1510 1580 2876 2920 2927 2970 2998 3003 3016 3041 3048 3050 3094 3111 3115", "structure_Å": "Co1 0.00 0.00 1.89; C2 3.36 2.35 2.54; H3 3.87 2.24 1.16; H4 4.25 2.31 3.17; H5 2.93 3.34 2.37; C6 2.51 1.25 2.54; O7 1.46 1.34 1.67; C8 2.86 -0.03 3.07; H9 3.62 -0.03 3.85; C10 2.38 -1.25 2.68; C11 2.86 -2.56 3.19; H12 3.35 -3.11 2.37; H13 2.01 -3.17 3.53; H14 3.58 -2.43 4.01; O15 1.43 -1.36 1.69; C16 -2.88 -2.49 3.46; H17 -3.76 -2.31 4.10; H18 -2.17 -3.15 3.97; H19 -3.21 -3.00 2.55; C20 -2.21 -1.21 3.08; O21 -1.03 -1.35 2.56; C22 -2.83 0.03 3.27; H23 -3.83 0.05 3.70; C24 -2.18 1.26 3.07; C25 -2.83 2.56 3.45; H26 -3.26 3.01 2.53; H27 -3.64 2.41 4.18; H28 -2.08 3.26 3.84; O29 -1.00 1.38 2.56; Co(s) 0.62 -0.01 -0.79; Si(s) -1.53 0.00 -0.02; Co(s) 3.93 1.93 -0.59; Si(s) 1.70 1.89 -0.05; Si(s) 1.75 -1.90 -0.01"}}, "notes": ["Whatever has over nine atoms other than H is in a wider cell than the rest. Each energy is taken against its own cell's clean slab.", "In RPBE the reactant lies above the free molecule at this structure, so that method's rates here mean little."], "doubts": ["Some of these results are doubtful; see the notes after them."], "notes_on_the_results": {"doubts": ["Each method takes the free molecule at its own lowest spin, with 1 unpaired electron in rev-vdW-DF2, but 3 in r²SCAN+rVV10. On the surface they all began from rev-vdW-DF2's spin, so one that favours another may bind it too weakly, by up to several tenths of an eV."]}, "run_times": ["a search for a fragment's poses with the learned potential PET-MAD (173 atoms): 4,195 s on 16 vCPUs (AMD EPYC).", "a search for a step's saddles with the learned potential PET-MAD (173 atoms): 2,762 s on 16 vCPUs (AMD EPYC).", "rev-vdW-DF2 search for a saddle and its ends in our DFT code, with the learned potential PET-MAD choosing the steps (173 atoms): 1,830 s on 16 vCPUs (AMD EPYC).", "rev-vdW-DF2 relaxation of a slab in our DFT code (144 atoms): 66 s on 16 vCPUs (AMD EPYC).", "rev-vdW-DF2 single point on a slab in our DFT code, with a search for lower electronic states, 2 runs (144 atoms): 46 to 663 s each on 16 vCPUs (AMD EPYC).", "r²SCAN+rVV10 single point on a slab in our DFT code, with a search for lower electronic states, 2 runs (144 to 173 atoms): 345 to 714 s each on 16 vCPUs (AMD EPYC, Intel Xeon).", "optB88-vdW single point on a slab in our DFT code, with a search for lower electronic states, 2 runs (144 to 173 atoms): 118 to 136 s each on 16 vCPUs (AMD EPYC).", "RPBE single point on a slab in our DFT code, with a search for lower electronic states, 2 runs (144 to 173 atoms): 107 to 131 s each on 16 vCPUs (AMD EPYC).", "searches for saddles and their ends with a learned potential, and not DFT (173 atoms): 36 s on one shared H100.", "a run of our DFT code that needed more memory (173 atoms): 658 s on 16 vCPUs (AMD EPYC).", "rev-vdW-DF2 single point on a slab in our DFT code, with a search for lower electronic states (173 atoms): 1,262 s on 32 vCPUs (Intel Xeon).", "rev-vdW-DF2 force constants of an adsorbate by finite differences in our DFT code, 5 runs (173 atoms): 1,233 to 2,382 s each on 16 vCPUs (AMD EPYC)."]}